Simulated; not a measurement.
{"formula": "Ga2Se2S", "space_group": "Cc", "property": "spin–orbit splittings at the band edges", "method": {"name": "r²SCAN with spin–orbit coupling", "program": "dft", "known_error": "In our tests on 11 semiconductors with no atom heavier than tellurium, r²SCAN's split-off energies were typically 5% under the measured ones (in Carrier and Wei, arXiv:cond-mat/0403409), while its gaps are usually too narrow, and its spin splittings have had only one test against measurement (Sakano et al., arXiv:1205.3005)."}, "notes": ["The bands, and so the gap, were made self-consistent with spin–orbit coupling, with no atom moved.", "Coordinates of k are in the reciprocal axes of the conventional cell.", "The remaining notes are on the crystal's structure and ground state.", "The gap in r²SCAN is typically 20 to 30% too narrow, by our tests."], "structure": {"cell": {"a": 11.644, "b": 6.607, "c": 7.24, "beta": 120.56}, "sites": [["Ga", "4a", 0, 0.0718, 0], ["Ga", "4a", 0.1558, 0.4101, 0.482], ["Se", "4a", 0.2063, 0.0881, 0.6332], ["Se", "4a", 0.3614, 0.3937, 0.1094], ["S", "4a", 0.0328, 0.4127, 0.107]], "relaxed_in": "r²SCAN", "starting_structure": "a calculated one from the Open Quantum Materials Database"}, "values": {"r²SCAN_gap_without_the_coupling_eV": 1.5, "r²SCAN_gap_with_the_coupling_eV": 1.48, "valence_top_at": "near k = (0, 0.08, 0)", "conduction_bottom_at": "Γ", "valence_spin_splitting_meV": 11, "valence_spin_splitting_coefficient_α_eV_Å": 0.14, "conduction_spin_splitting_meV": 0, "conduction_spin_splitting_coefficient_α_eV_Å": 0.19}, "ground_state": {"method": "r²SCAN", "program": "dft", "energy_above_hull_meV_per_atom": 15, "magnetic_order": "none"}, "notes_on_the_results": {"notes": ["Without the coupling, neither edge is a threefold level that lies clear of the other bands, so no split-off energy is given.", "Spins at the valence edge: the band's two branches lie 11 meV apart. The edge lies 0.079 Å⁻¹ from Γ, where time reversal makes them meet, and 3.0 meV higher than the band there. Near Γ they part by 2αk, with a linear coefficient α of 0.14 eV Å roughly along [0 0 1], 0.09 along [0 1 0], and next to nothing at right angles to both. The spins mix Rashba's pattern with Dresselhaus's. Their component along any one axis makes up at most 71% of their squared length, with each direction of k weighted by its splitting squared. Rashba's pattern makes up 82% of the spins' squared length, with the same weights.", "Spins at the conduction edge: the band's two branches lie within 1 meV of each other. Near Γ they part by 2αk, with a linear coefficient α of 0.19 eV Å roughly along [0 0 1], 0.11 along [0 1 0], and next to nothing at right angles to both. The spins circle round the point at right angles to k, in Rashba's pattern. Their component along any one axis makes up at most 75% of their squared length, with each direction of k weighted by its splitting squared. Rashba's pattern makes up 93% of the spins' squared length, with the same weights.", "The remaining notes are on the crystal's structure and ground state.", "Another structure of this formula, one from OQMD in space group Cc too but with its atoms arranged differently, lies 11 meV per atom below the crystal."]}, "run_times": {"this_property": ["r²SCAN+SOC single point with band energies (10 atoms, 48 k-points, with a search for the band edges over many further k-points): 40 s on 16 vCPUs (AMD EPYC)."]}}